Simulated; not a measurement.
{"formula": "CaNi4As3", "space_group": "P4/mmm", "property": "optical response and colour of a metal", "method": {"name": "r²SCAN", "program": "dft", "known_error": "In our tests on 21 metals, its reflectance near 633 nm missed the measured one by 4 percentage points in the median, but by 19 to 28 in copper, TiN and AuAl₂, and in an earlier test by 38 in VN."}, "notes": ["The spectrum is that of independent particles, without local fields or spin–orbit coupling. The free electrons' damping isn't calculated, but taken as 0.1 eV. The transitions between bands are smeared by 0.1 eV, and their lifetimes, which would smooth peaks and dips, are left out.", "A reflectance is a flat surface's at normal incidence, and the colour is that of its mirror reflection in daylight. They and ε are means over polarisations. The film is free-standing and has that mean ε, and the sunlight is AM1.5G. The sphere is far smaller than the wavelength, and a value for a range is a mean over photon energy.", "The lowest plasmon is taken as the first energy at which ε₁ rises through zero with an ε₂ under 2, or under 5 if that zero is sharp. The strongest peak of energy loss can lie far higher. Over 8 eV ε₁ often grazes zero, so the plasmon can be many eV wide, and another zero could have counted. Its energy hasn't been tested against measurement."], "structure": {"cell": {"a": 3.988, "c": 7.609}, "sites": [["Ca", "1a", 0, 0, 0], ["Ni", "4i", 0, 0.5, 0.3291], ["As", "1b", 0, 0, 0.5], ["As", "2h", 0.5, 0.5, 0.172]], "relaxed_in": "r²SCAN", "starting_structure": "a calculated one from the Alexandria database"}, "values": {"unscreened_plasma_energy_of_free_electrons_eV": 4.49, "least_unscreened_plasma_energy_over_polarisations_eV": 3.77, "polarisation_of_plasmon_and_onset": "across c", "lowest_plasmon_eV": 18.18, "interband_onset_eV": null, "reflectance_percent": {"450 nm": 41, "550 nm": 45, "633 nm": 49, "650 nm": 50}, "permittivity_at_633_nm": {"ε1": -2.0, "ε2": 12}, "interband_ε2": {"0.5 eV": 43, "0.75 eV": 32, "1 eV": 24, "1.25 eV": 18, "1.5 eV": 19, "2 eV": 12, "3 eV": 9.8, "5 eV": 6.9}, "plasmonic_quality_−ε1/ε2_at_633_nm": 0.17, "colour_CIELAB": {"L*": 73, "a*": 1, "b*": 4, "C*": 4}, "sunlight_absorbed_by_an_opaque_piece_percent": 44, "daylight_through_a_10_nm_film_percent": 36, "width_of_hyperbolic_range_eV": 0.0, "absorption_of_a_small_sphere_in_water_um2_per_um3": {"400 to 700 nm": 22, "700 to 1350 nm": 7.6}, "mean_interband_ε2_from_800_to_2500_nm": 26}, "ground_state": {"method": "r²SCAN", "program": "dft", "energy_above_hull_meV_per_atom": 48, "magnetic_order": "none"}, "notes_on_the_results": {"notes": ["The free electrons' plasma energy is 4.49 eV (4.8 across c and 3.8 along c). The plasmon is given for light polarised across c, where the crystal conducts best. That polarisation's ε₁ first rises through zero at 2.16 eV, but with an ε₂ of 11 that is too damped to count as a plasmon. The lowest zero that is sharp, or has little loss, is the plasmon at 18.18 eV.", "Up to 8 eV, the mean ε₂ of the transitions between bands has a local peak of 9.2 at 4.1 eV. For light polarised across c, the ε₂ of the transitions between bands is already over 1 at 0.3 eV, the lowest energy that is looked at, so no onset is given. A clear window, in which it stays under 1 just above the plasmon, is looked for only where the plasmon lies under 5 eV.", "At 633 nm, depending on the polarisation, it reflects 47% across c and 53% along c, a contrast of 6 points.", "Between 0.5 and 5 eV, a small sphere of it in water absorbs with its most prominent peak at 3.32 eV, where its cross-section for each volume is 38 μm² per μm³ and ε is −0.04 + 7.7i for the polarisation that absorbs most. By 5 eV that cross-section has risen further, to 56. The sphere's plasmon needs ε₁ near −3.5 and a small ε₂.", "From 6.50 eV to 7.75 eV, ε₁ is negative for one polarisation and positive for another, and that is the widest of several such stretches. But to count as hyperbolic it has to be larger in size than ε₂ in both, and no such range is 0.05 eV wide. Within that stretch it comes nearest at 7.15 eV, where ε is 2.0 + 7.3i across c and −1.9 + 6.9i along c."]}, "run_times": {"this_property": ["r²SCAN single point with independent-particle optics (8 atoms, 486 k-points, 129 bands, k·p interpolation between the k-points): 94 s on 4 vCPUs (AMD EPYC)."]}}